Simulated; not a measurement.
{"formula": "Eu2(CO3)2(C2O4)·2H2O", "space_group": "Amm2", "property": "a calculation that gave no result", "of": {"calculation": "small strains"}, "method": {"name": "small strains, for the crystal as relaxed in r²SCAN", "program": "The DFT code for the ground state"}, "notes": ["The remaining notes are on the crystal's structure and ground state.", "r²SCAN puts Eu's filled 4f levels too high, which narrows the gap of a compound of divalent Eu or closes it, and its volume can be 5% too small. It also binds trivalent Eu too weakly, by about 0.6 eV for each Eu atom beyond its usual error, in our test against measurement.", "Beside the open 4f shell of trivalent Ce, Eu or Yb, the gap in r²SCAN usually opens at the 4f levels, and was 4 to 8 times too narrow in our tests on five oxides.", "r²SCAN can choose the wrong magnetic order, or give one to a crystal that really has none."], "caution": "The crystal's structure or ground state is in some doubt; see the notes after the results.", "structure": {"cell": {"a": 4.841, "b": 15.294, "c": 7.972}, "sites": [["Eu", "4d", 0, 0.2078, 0], ["H", "4d", 0, 0.0977, 0.4013], ["H", "4d", 0, 0.0975, 0.6038], ["C", "2a", 0, 0, 0.101], ["C", "2a", 0, 0, 0.9054], ["C", "4e", 0.5, 0.2289, 0.1906], ["O", "4d", 0, 0.0732, 0.1717], ["O", "4d", 0, 0.0731, 0.8341], ["O", "4d", 0, 0.1333, 0.5028], ["O", "4e", 0.5, 0.1872, 0.0493], ["O", "8f", 0.2665, 0.2492, 0.2525]], "relaxed_in": "r²SCAN", "starting_structure": "a measured one from the Crystallography Open Database"}, "ground_state": {"method": "r²SCAN", "program": "dft", "energy_above_hull_meV_per_atom": 15, "magnetic_order": "ferrimagnetic"}, "notes_on_the_results": {"notes": ["A strained cell's electrons did not reach self-consistency.", "The remaining notes are on the crystal's structure and ground state.", "Its Eu has a moment of about 6 μB, which marks it as trivalent, or nearly so. The real trivalent ion has no moment in its ground state, since its orbital moment, which is left out here, cancels its spin. r²SCAN also puts its one empty majority-spin 4f level at or just above the Fermi level, which closes any real gap or makes it far too narrow.", "Its opposed Eu moments are equal, as in an antiferromagnet, and it counts as ferrimagnetic only because the cell that was calculated lacks the symmetry that relates their sites in the structure that is given.", "In its magnetic order, a distortion shifts atoms by up to 0.10 Å, which is averaged out in the structure that is given."]}, "run_times": {"this_calculation": ["r²SCAN relaxation in a fixed cell for the elastic constants, 4 runs (44 atoms, 240 k-points, spin-polarised): from 43 min (8 steps) to 64 min (11 steps) on 16 vCPUs (AMD EPYC), summing to 3.5 h.", "r²SCAN relaxation in a fixed cell for the elastic constants, with its SCF unconverged, 13 runs (44 atoms, 240 k-points, spin-polarised): 21 min to 3.6 h each on 16 vCPUs (AMD EPYC), summing to 19 h.", "Together these used 356 vCPU-hours."]}}